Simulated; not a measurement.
{"material": "amorphous Ba₀.₇Al₀.₃O₁.₁₅ on GaN", "family": "amorphous insulators on GaN and silicon carbide", "design": {"channel": "GaN", "host": "Ba", "guest": "Al", "share": 0.3, "nitrogen": 0}, "what": "one periodic stack of amorphous Ba₀.₇Al₀.₃O₁.₁₅ and GaN(0001), with two interfaces", "formula": "Al14Ba33Ga120H18N120O63", "method": "Quenched from the melt with the learned potential PET-MAD, and partly relaxed in r²SCAN with the channel's inner planes held. The barriers use this stack's line-up, HSE06 edges for the channel, and dielectric-dependent PBE0 edges for the vibrating glass. The channel is two mirrored halves, whose backs are capped with hydrogen and face each other across a gap.", "check_against_measurements": {"summary": "Barriers for holes were compared with 18 photoemission values from three groups, mostly of simple oxides on GaN. A change of insulator within one group's values was 0.63 eV off, against 1.03 eV for predicting no change, but among the metal oxides alone it was hardly better than predicting no change. Barriers for electrons failed the same check (1.6 eV off, no better than no change), and oxynitrides, the interface's own dipole and the other properties are unchecked.", "properties": {"barrier for holes": {"bar": "missed, with an error in a change of 0.63 eV, where 0.5 was allowed and predicting no change gives 1.03", "least_change_taken_as_resolved": "0.65 eV"}}, "failed": {"barrier for electrons": "an error in a change of 1.63 eV, against a bar of 0.50 and 1.60 for predicting no change"}}, "known_limit": "Against 12 measured cases on GaN and SiC, ten of this method's conduction edges were within about 0.8 eV, as often high as low. MgO's was about 3 eV too low, and that of an oxide of Al and Ti 1.5 eV too high. So a change in the barrier for electrons between insulators was no better than predicting none.", "caveats": ["By our own rule, a cell is partly crystallised if its cations' strongest Bragg peak is over half a perfect crystal's. Glassy ones have 0.15 to 0.4 of it, and some lie between.", "The hybrid's gaps of these glasses can miss those of real films by about 2 eV either way. Silica's is 9.9 eV against a measured 8.9 (Afanas'ev and Stesmans, 2000), and MgO's barriers on GaN are 2.3 eV for holes and 0.1 for electrons, against a measured 1.2 and 2.8 (Supardan and colleagues, 2019)."], "quench_ps": 13.8, "partly_crystallised": false, "strongest_bragg_peak_of_the_cations": 0.258, "barriers_ev": {"electrons": 1.605, "holes": -0.035}, "r2scan_gap_at_one_k_point_ev": 1.379, "largest_force_left_ev_angstrom": 0.11, "structure_from_learned_potential": {"lattice_angstrom": [[9.567, 5.524, 0.0], [-9.567, 5.524, 0.0], [0.0, 0.0, 51.334]], "sites_fractional": [["Ga", 0.0052, 0.5028, 0.5392], ["Ga", 0.1728, 0.8392, 0.5465], ["Ga", 0.9987, 0.0014, 0.5477], ["Ga", 0.1656, 0.3352, 0.5468], ["Ga", 0.3612, 0.6784, 0.5466], ["Ga", 0.3407, 0.175, 0.5485], ["Ga", 0.4984, 0.5041, 0.5507], ["Ga", 0.6501, 0.8234, 0.5451], ["Ga", 0.5055, 0.0093, 0.544], ["Ga", 0.6737, 0.3399, 0.5465], ["Ga", 0.8391, 0.6729, 0.5493], ["Ga", 0.8309, 0.1636, 0.5439], ["N", 0.1787, 0.6701, 0.5361], ["N", 0.3372, 0.0088, 0.534], ["N", 0.1699, 0.1691, 0.5355], ["N", 0.333, 0.4995, 0.5348], ["N", 0.5016, 0.8475, 0.5306], ["N", 0.5052, 0.34, 0.5355], ["N", 0.6689, 0.6637, 0.5351], ["N", 0.8274, 0.9928, 0.5343], ["N", 0.6709, 0.1734, 0.5326], ["N", 0.8399, 0.5082, 0.5339], ["N", 0.0043, 0.8375, 0.535], ["N", 0.9987, 0.3321, 0.5327], ["Ga", 0.171, 0.6697, 0.4957], ["Ga", 0.3342, 0.0022, 0.496], ["Ga", 0.1676, 0.1664, 0.4968], ["Ga", 0.3341, 0.4996, 0.4965], ["Ga", 0.5005, 0.8351, 0.4941], ["Ga", 0.5, 0.3345, 0.497], ["Ga", 0.6666, 0.6649, 0.4969], ["Ga", 0.8324, 0.9978, 0.496], ["Ga", 0.6668, 0.1675, 0.4951], ["Ga", 0.8318, 0.5012, 0.4954], ["Ga", 0.9996, 0.8336, 0.4967], ["Ga", 0.0002, 0.3316, 0.4946], ["N", 0.0, 0.5, 0.4835], ["N", 0.1667, 0.8333, 0.4835], ["N", 0.0, 0.0, 0.4835], ["N", 0.1667, 0.3333, 0.4835], ["N", 0.3333, 0.6667, 0.4835], ["N", 0.3333, 0.1667, 0.4835], ["N", 0.5, 0.5, 0.4835], ["N", 0.6667, 0.8333, 0.4835], ["N", 0.5, 0.0, 0.4835], ["N", 0.6667, 0.3333, 0.4835], ["N", 0.8333, 0.6667, 0.4835], ["N", 0.8333, 0.1667, 0.4835], ["Ga", 0.0, 0.5, 0.4454], ["Ga", 0.1667, 0.8333, 0.4454], ["Ga", 0.0, 0.0, 0.4454], ["Ga", 0.1667, 0.3333, 0.4454], ["Ga", 0.3333, 0.6667, 0.4454], ["Ga", 0.3333, 0.1667, 0.4454], ["Ga", 0.5, 0.5, 0.4454], ["Ga", 0.6667, 0.8333, 0.4454], ["Ga", 0.5, 0.0, 0.4454], ["Ga", 0.6667, 0.3333, 0.4454], ["Ga", 0.8333, 0.6667, 0.4454], ["Ga", 0.8333, 0.1667, 0.4454], ["N", 0.1667, 0.6667, 0.4329], ["N", 0.3333, 1.0, 0.4329], ["N", 0.1667, 0.1667, 0.4329], ["N", 0.3333, 0.5, 0.4329], ["N", 0.5, 0.8333, 0.4329], ["N", 0.5, 0.3333, 0.4329], ["N", 0.6667, 0.6667, 0.4329], ["N", 0.8333, 1.0, 0.4329], ["N", 0.6667, 0.1667, 0.4329], ["N", 0.8333, 0.5, 0.4329], ["N", 0.0, 0.8333, 0.4329], ["N", 1.0, 0.3333, 0.4329], ["Ga", 0.1667, 0.6667, 0.3948], ["Ga", 0.3333, 1.0, 0.3948], ["Ga", 0.1667, 0.1667, 0.3948], ["Ga", 0.3333, 0.5, 0.3948], ["Ga", 0.5, 0.8333, 0.3948], ["Ga", 0.5, 0.3333, 0.3948], ["Ga", 0.6667, 0.6667, 0.3948], ["Ga", 0.8333, 1.0, 0.3948], ["Ga", 0.6667, 0.1667, 0.3948], ["Ga", 0.8333, 0.5, 0.3948], ["Ga", 0.0, 0.8333, 0.3948], ["Ga", 1.0, 0.3333, 0.3948], ["N", 0.0, 0.5, 0.3823], ["N", 0.1667, 0.8333, 0.3823], ["N", 0.0, 0.0, 0.3823], ["N", 0.1667, 0.3333, 0.3823], ["N", 0.3333, 0.6667, 0.3823], ["N", 0.3333, 0.1667, 0.3823], ["N", 0.5, 0.5, 0.3823], ["N", 0.6667, 0.8333, 0.3823], ["N", 0.5, 0.0, 0.3823], ["N", 0.6667, 0.3333, 0.3823], ["N", 0.8333, 0.6667, 0.3823], ["N", 0.8333, 0.1667, 0.3823], ["Ga", 0.0, 0.5, 0.3442], ["Ga", 0.1667, 0.8333, 0.3442], ["Ga", 0.0, 0.0, 0.3442], ["Ga", 0.1667, 0.3333, 0.3442], ["Ga", 0.3333, 0.6667, 0.3442], ["Ga", 0.3333, 0.1667, 0.3442], ["Ga", 0.5, 0.5, 0.3442], ["Ga", 0.6667, 0.8333, 0.3442], ["Ga", 0.5, 0.0, 0.3442], ["Ga", 0.6667, 0.3333, 0.3442], ["Ga", 0.8333, 0.6667, 0.3442], ["Ga", 0.8333, 0.1667, 0.3442], ["N", 0.1667, 0.6667, 0.3317], ["N", 0.3333, 1.0, 0.3317], ["N", 0.1667, 0.1667, 0.3317], ["N", 0.3333, 0.5, 0.3317], ["N", 0.5, 0.8333, 0.3317], ["N", 0.5, 0.3333, 0.3317], ["N", 0.6667, 0.6667, 0.3317], ["N", 0.8333, 1.0, 0.3317], ["N", 0.6667, 0.1667, 0.3317], ["N", 0.8333, 0.5, 0.3317], ["N", 0.0, 0.8333, 0.3317], ["N", 1.0, 0.3333, 0.3317], ["H", 0.3333, 1.0, 0.3119], ["H", 0.1667, 0.1667, 0.3119], ["H", 0.3333, 0.5, 0.3119], ["H", 0.5, 0.8333, 0.3119], ["H", 0.6667, 0.6667, 0.3119], ["H", 0.6667, 0.1667, 0.3119], ["H", 0.8333, 0.5, 0.3119], ["H", 0.0, 0.8333, 0.3119], ["H", 1.0, 0.3333, 0.3119], ["Ga", 0.9996, 0.4942, 0.0067], ["Ga", 0.1692, 0.8298, 0.0003], ["Ga", 0.9964, 0.9969, 0.9972], ["Ga", 0.1675, 0.3313, 0.9964], ["Ga", 0.3507, 0.6638, 0.0026], ["Ga", 0.3286, 0.1625, 0.9978], ["Ga", 0.5, 0.5161, 0.0036], ["Ga", 0.6527, 0.8179, 0.0036], ["Ga", 0.4981, 0.0034, 0.0009], ["Ga", 0.6668, 0.3336, 0.9978], ["Ga", 0.8292, 0.664, 0.9964], ["Ga", 0.8258, 0.1568, 0.9994], ["N", 0.1729, 0.6604, 0.0116], ["N", 0.3318, 0.0005, 0.0131], ["N", 0.1637, 0.1649, 0.0109], ["N", 0.3246, 0.49, 0.0148], ["N", 0.4985, 0.8406, 0.0144], ["N", 0.4992, 0.3393, 0.0096], ["N", 0.6738, 0.6657, 0.015], ["N", 0.8253, 0.9902, 0.0119], ["N", 0.665, 0.1686, 0.0127], ["N", 0.8337, 0.4995, 0.0115], ["N", 0.999, 0.8281, 0.0108], ["N", 0.9966, 0.3244, 0.0114], ["Ga", 0.1688, 0.6679, 0.0512], ["Ga", 0.3334, 0.0008, 0.0507], ["Ga", 0.1665, 0.1664, 0.0493], ["Ga", 0.3312, 0.4975, 0.0519], ["Ga", 0.5002, 0.8354, 0.052], ["Ga", 0.4994, 0.3329, 0.0495], ["Ga", 0.6686, 0.6667, 0.0521], ["Ga", 0.8336, 0.9991, 0.0502], ["Ga", 0.6668, 0.1672, 0.0504], ["Ga", 0.8309, 0.5003, 0.0505], ["Ga", 0.999, 0.833, 0.0493], ["Ga", 0.0003, 0.3299, 0.0506], ["N", 0.0, 0.5, 0.0631], ["N", 0.1667, 0.8333, 0.0631], ["N", 0.0, 0.0, 0.0631], ["N", 0.1667, 0.3333, 0.0631], ["N", 0.3333, 0.6667, 0.0631], ["N", 0.3333, 0.1667, 0.0631], ["N", 0.5, 0.5, 0.0631], ["N", 0.6667, 0.8333, 0.0631], ["N", 0.5, 0.0, 0.0631], ["N", 0.6667, 0.3333, 0.0631], ["N", 0.8333, 0.6667, 0.0631], ["N", 0.8333, 0.1667, 0.0631], ["Ga", 0.0, 0.5, 0.1012], ["Ga", 0.1667, 0.8333, 0.1012], ["Ga", 0.0, 0.0, 0.1012], ["Ga", 0.1667, 0.3333, 0.1012], ["Ga", 0.3333, 0.6667, 0.1012], ["Ga", 0.3333, 0.1667, 0.1012], ["Ga", 0.5, 0.5, 0.1012], ["Ga", 0.6667, 0.8333, 0.1012], ["Ga", 0.5, 0.0, 0.1012], ["Ga", 0.6667, 0.3333, 0.1012], ["Ga", 0.8333, 0.6667, 0.1012], ["Ga", 0.8333, 0.1667, 0.1012], ["N", 0.1667, 0.6667, 0.1137], ["N", 0.3333, 1.0, 0.1137], ["N", 0.1667, 0.1667, 0.1137], ["N", 0.3333, 0.5, 0.1137], ["N", 0.5, 0.8333, 0.1137], ["N", 0.5, 0.3333, 0.1137], ["N", 0.6667, 0.6667, 0.1137], ["N", 0.8333, 1.0, 0.1137], ["N", 0.6667, 0.1667, 0.1137], ["N", 0.8333, 0.5, 0.1137], ["N", 0.0, 0.8333, 0.1137], ["N", 1.0, 0.3333, 0.1137], ["Ga", 0.1667, 0.6667, 0.1518], ["Ga", 0.3333, 1.0, 0.1518], ["Ga", 0.1667, 0.1667, 0.1518], ["Ga", 0.3333, 0.5, 0.1518], ["Ga", 0.5, 0.8333, 0.1518], ["Ga", 0.5, 0.3333, 0.1518], ["Ga", 0.6667, 0.6667, 0.1518], ["Ga", 0.8333, 1.0, 0.1518], ["Ga", 0.6667, 0.1667, 0.1518], ["Ga", 0.8333, 0.5, 0.1518], ["Ga", 0.0, 0.8333, 0.1518], ["Ga", 1.0, 0.3333, 0.1518], ["N", 0.0, 0.5, 0.1642], ["N", 0.1667, 0.8333, 0.1642], ["N", 0.0, 0.0, 0.1642], ["N", 0.1667, 0.3333, 0.1642], ["N", 0.3333, 0.6667, 0.1642], ["N", 0.3333, 0.1667, 0.1642], ["N", 0.5, 0.5, 0.1642], ["N", 0.6667, 0.8333, 0.1642], ["N", 0.5, 0.0, 0.1642], ["N", 0.6667, 0.3333, 0.1642], ["N", 0.8333, 0.6667, 0.1642], ["N", 0.8333, 0.1667, 0.1642], ["Ga", 0.0, 0.5, 0.2024], ["Ga", 0.1667, 0.8333, 0.2024], ["Ga", 0.0, 0.0, 0.2024], ["Ga", 0.1667, 0.3333, 0.2024], ["Ga", 0.3333, 0.6667, 0.2024], ["Ga", 0.3333, 0.1667, 0.2024], ["Ga", 0.5, 0.5, 0.2024], ["Ga", 0.6667, 0.8333, 0.2024], ["Ga", 0.5, 0.0, 0.2024], ["Ga", 0.6667, 0.3333, 0.2024], ["Ga", 0.8333, 0.6667, 0.2024], ["Ga", 0.8333, 0.1667, 0.2024], ["N", 0.1667, 0.6667, 0.2148], ["N", 0.3333, 1.0, 0.2148], ["N", 0.1667, 0.1667, 0.2148], ["N", 0.3333, 0.5, 0.2148], ["N", 0.5, 0.8333, 0.2148], ["N", 0.5, 0.3333, 0.2148], ["N", 0.6667, 0.6667, 0.2148], ["N", 0.8333, 1.0, 0.2148], ["N", 0.6667, 0.1667, 0.2148], ["N", 0.8333, 0.5, 0.2148], ["N", 0.0, 0.8333, 0.2148], ["N", 1.0, 0.3333, 0.2148], ["H", 0.3333, 1.0, 0.2347], ["H", 0.1667, 0.1667, 0.2347], ["H", 0.3333, 0.5, 0.2347], ["H", 0.5, 0.8333, 0.2347], ["H", 0.6667, 0.6667, 0.2347], ["H", 0.6667, 0.1667, 0.2347], ["H", 0.8333, 0.5, 0.2347], ["H", 0.0, 0.8333, 0.2347], ["H", 1.0, 0.3333, 0.2347], ["O", 0.5214, 0.0319, 0.5814], ["Ba", 0.7345, 0.1266, 0.8383], ["O", 0.8363, 0.1827, 0.6767], ["Ba", 0.8583, 0.5031, 0.6185], ["O", 0.8875, 0.2365, 0.7521], ["Al", 0.4388, 0.3284, 0.6084], ["O", 0.6017, 0.4686, 0.812], ["O", 0.1177, 0.3262, 0.5812], ["O", 0.6668, 0.3131, 0.9622], ["O", 0.1684, 0.6636, 0.809], ["O", 0.5934, 0.3097, 0.7055], ["O", 0.3116, 0.2941, 0.6325], ["Ba", 0.4968, 0.1699, 0.6578], ["O", 0.0225, 0.0854, 0.7183], ["O", 0.9863, 0.0244, 0.5832], ["O", 0.3879, 0.2055, 0.748], ["Ba", 0.5404, 0.6463, 0.802], ["Ba", 0.0828, 0.774, 0.6843], ["O", 0.6809, 0.1589, 0.9178], ["O", 0.1475, 0.6728, 0.6438], ["O", 0.4996, 0.0074, 0.9634], ["Ba", 0.3826, 0.6543, 0.7077], ["O", 0.4317, 0.8798, 0.6689], ["O", 0.1555, 0.4657, 0.8483], ["O", 0.5974, 0.8681, 0.7294], ["Ba", 0.3752, 0.7109, 0.8684], ["O", 0.8423, 0.4594, 0.7686], ["O", 0.3881, 0.4079, 0.7104], ["Al", 0.9458, 0.89, 0.8027], ["O", 0.3378, 0.1803, 0.8423], ["O", 0.0553, 0.4382, 0.9029], ["O", 0.2076, 0.8642, 0.5812], ["O", 0.3314, 0.9641, 0.6268], ["Ba", 0.1711, 0.2394, 0.6792], ["Al", 0.3177, 0.8081, 0.6398], ["Ba", 0.0447, 0.8881, 0.616], ["O", 0.7958, 0.1376, 0.9643], ["O", 0.2031, 0.8247, 0.9658], ["Ba", 0.8026, 0.4216, 0.9098], ["O", 0.3103, 0.1254, 0.6944], ["Al", 0.6846, 0.1733, 0.5934], ["Ba", 0.8145, 0.8702, 0.8617], ["O", 0.1239, 0.0074, 0.7939], ["O", 0.9549, 0.7987, 0.8306], ["O", 0.4732, 0.9572, 0.8514], ["Ba", 0.1238, 0.2049, 0.8282], ["Ba", 0.7189, 0.5636, 0.748], ["O", 0.9811, 0.3667, 0.8025], ["Ba", 0.6484, 0.8381, 0.9362], ["Ba", 0.8617, 0.5383, 0.8218], ["Ba", 0.4709, 0.4311, 0.8603], ["O", 0.9745, 0.1931, 0.6281], ["O", 0.4985, 0.6672, 0.9785], ["Ba", 0.1348, 0.9791, 0.7437], ["Ba", 0.7681, 0.9906, 0.7665], ["O", 0.271, 0.4621, 0.7982], ["O", 0.5584, 0.3788, 0.9005], ["Al", 0.1495, 0.4976, 0.8142], ["O", 0.712, 0.1941, 0.6268], ["O", 0.2462, 0.8301, 0.7269], ["O", 0.7843, 0.6433, 0.9621], ["O", 0.6862, 0.1779, 0.7922], ["Al", 0.8454, 0.3084, 0.7787], ["O", 0.5929, 0.3999, 0.628], ["O", 0.5657, 0.6922, 0.8477], ["O", 0.8679, 0.99, 0.8138], ["O", 0.8216, 0.1512, 0.5804], ["Ba", 0.6557, 0.6971, 0.6105], ["O", 0.3694, 0.1695, 0.5863], ["Al", 0.4222, 0.2687, 0.7156], ["Ba", 0.6575, 0.5413, 0.6753], ["O", 0.5106, 0.7187, 0.5712], ["Al", 0.6598, 0.1577, 0.9512], ["Al", 0.332, 0.9829, 0.9509], ["O", 0.4272, 0.7479, 0.6268], ["Ba", 0.9974, 0.8309, 0.9351], ["O", 0.4612, 0.4597, 0.586], ["Al", 0.3592, 0.005, 0.5937], ["Ba", 0.4819, 0.0174, 0.7216], ["Ba", 0.23, 0.9073, 0.8293], ["Al", 0.8111, 0.1335, 0.644], ["O", 0.882, 0.6277, 0.7116], ["O", 0.8481, 0.792, 0.7752], ["O", 0.5615, 0.7017, 0.6706], ["Ba", 0.9781, 0.1723, 0.9258], ["O", 0.7142, 0.9487, 0.6436], ["Ba", 0.2346, 0.5944, 0.9367], ["O", 0.9821, 0.0011, 0.9626], ["Ba", 0.2515, 0.4804, 0.6187], ["Ba", 0.4746, 0.2282, 0.796], ["Ba", 0.8727, 0.3639, 0.7115], ["Al", 0.5447, 0.8269, 0.6531], ["Ba", 0.4844, 0.4098, 0.9428], ["O", 0.7085, 0.3301, 0.5808], ["O", 0.8662, 0.7066, 0.6466], ["Ba", 0.1091, 0.6387, 0.7584], ["O", 0.8583, 0.3833, 0.8617], ["O", 0.1377, 0.4875, 0.7249], ["Ba", 0.1582, 0.316, 0.7517], ["O", 0.9664, 0.1937, 0.868], ["O", 0.8495, 0.68, 0.5847], ["O", 0.194, 0.3764, 0.9622], ["O", 0.8553, 0.9046, 0.9091], ["Al", 0.0106, 0.3723, 0.8704], ["Ba", 0.7945, 0.9443, 0.6955], ["Ba", 0.4607, 0.1088, 0.8869], ["O", 0.3357, 0.1373, 0.9625], ["O", 0.4446, 0.6519, 0.9132], ["O", 0.2918, 0.9436, 0.9185], ["Al", 0.9799, 0.1711, 0.5946]]}, "structure_after_r2scan": {"lattice_angstrom": [[9.567, 5.524, 0.0], [-9.567, 5.524, 0.0], [0.0, 0.0, 51.334]], "sites_fractional": [["Ga", 0.0038, 0.5014, 0.5399], ["Ga", 0.1725, 0.8386, 0.5466], ["Ga", 0.9991, 0.0011, 0.5481], ["Ga", 0.1652, 0.3349, 0.5474], ["Ga", 0.3616, 0.6782, 0.547], ["Ga", 0.34, 0.1743, 0.5488], ["Ga", 0.4981, 0.5019, 0.5507], ["Ga", 0.65, 0.8233, 0.5456], ["Ga", 0.5046, 0.0085, 0.5442], ["Ga", 0.6736, 0.3387, 0.5464], ["Ga", 0.8377, 0.6724, 0.5494], ["Ga", 0.8306, 0.1626, 0.5442], ["N", 0.1779, 0.6691, 0.5361], ["N", 0.3368, 0.0084, 0.5339], ["N", 0.17, 0.1694, 0.5356], ["N", 0.3328, 0.4992, 0.5349], ["N", 0.5014, 0.8468, 0.5307], ["N", 0.5049, 0.3382, 0.5354], ["N", 0.6674, 0.663, 0.535], ["N", 0.8278, 0.9922, 0.5344], ["N", 0.6707, 0.1719, 0.5325], ["N", 0.8394, 0.5079, 0.5339], ["N", 0.0043, 0.8373, 0.535], ["N", 0.9983, 0.3314, 0.5328], ["Ga", 0.1709, 0.6694, 0.4961], ["Ga", 0.3342, 0.0023, 0.4961], ["Ga", 0.1677, 0.1666, 0.497], ["Ga", 0.3339, 0.4995, 0.4968], ["Ga", 0.5005, 0.8352, 0.4943], ["Ga", 0.4999, 0.3342, 0.4972], ["Ga", 0.6664, 0.6648, 0.497], ["Ga", 0.8323, 0.9975, 0.4963], ["Ga", 0.6668, 0.1672, 0.4953], ["Ga", 0.8319, 0.5014, 0.4957], ["Ga", 0.9996, 0.8337, 0.4969], ["Ga", 0.0001, 0.3316, 0.4949], ["N", 0.0, 0.5, 0.4835], ["N", 0.1667, 0.8333, 0.4835], ["N", 0.0, 0.0, 0.4835], ["N", 0.1667, 0.3333, 0.4835], ["N", 0.3333, 0.6667, 0.4835], ["N", 0.3333, 0.1667, 0.4835], ["N", 0.5, 0.5, 0.4835], ["N", 0.6667, 0.8333, 0.4835], ["N", 0.5, 0.0, 0.4835], ["N", 0.6667, 0.3333, 0.4835], ["N", 0.8333, 0.6667, 0.4835], ["N", 0.8333, 0.1667, 0.4835], ["Ga", 0.0, 0.5, 0.4454], ["Ga", 0.1667, 0.8333, 0.4454], ["Ga", 0.0, 0.0, 0.4454], ["Ga", 0.1667, 0.3333, 0.4454], ["Ga", 0.3333, 0.6667, 0.4454], ["Ga", 0.3333, 0.1667, 0.4454], ["Ga", 0.5, 0.5, 0.4454], ["Ga", 0.6667, 0.8333, 0.4454], ["Ga", 0.5, 0.0, 0.4454], ["Ga", 0.6667, 0.3333, 0.4454], ["Ga", 0.8333, 0.6667, 0.4454], ["Ga", 0.8333, 0.1667, 0.4454], ["N", 0.1667, 0.6667, 0.4329], ["N", 0.3333, 1.0, 0.4329], ["N", 0.1667, 0.1667, 0.4329], ["N", 0.3333, 0.5, 0.4329], ["N", 0.5, 0.8333, 0.4329], ["N", 0.5, 0.3333, 0.4329], ["N", 0.6667, 0.6667, 0.4329], ["N", 0.8333, 1.0, 0.4329], ["N", 0.6667, 0.1667, 0.4329], ["N", 0.8333, 0.5, 0.4329], ["N", 0.0, 0.8333, 0.4329], ["N", 1.0, 0.3333, 0.4329], ["Ga", 0.1667, 0.6667, 0.3948], ["Ga", 0.3333, 1.0, 0.3948], ["Ga", 0.1667, 0.1667, 0.3948], ["Ga", 0.3333, 0.5, 0.3948], ["Ga", 0.5, 0.8333, 0.3948], ["Ga", 0.5, 0.3333, 0.3948], ["Ga", 0.6667, 0.6667, 0.3948], ["Ga", 0.8333, 1.0, 0.3948], ["Ga", 0.6667, 0.1667, 0.3948], ["Ga", 0.8333, 0.5, 0.3948], ["Ga", 0.0, 0.8333, 0.3948], ["Ga", 1.0, 0.3333, 0.3948], ["N", 0.0, 0.5, 0.3823], ["N", 0.1667, 0.8333, 0.3823], ["N", 0.0, 0.0, 0.3823], ["N", 0.1667, 0.3333, 0.3823], ["N", 0.3333, 0.6667, 0.3823], ["N", 0.3333, 0.1667, 0.3823], ["N", 0.5, 0.5, 0.3823], ["N", 0.6667, 0.8333, 0.3823], ["N", 0.5, 0.0, 0.3823], ["N", 0.6667, 0.3333, 0.3823], ["N", 0.8333, 0.6667, 0.3823], ["N", 0.8333, 0.1667, 0.3823], ["Ga", 0.0, 0.5, 0.3442], ["Ga", 0.1667, 0.8333, 0.3442], ["Ga", 0.0, 0.0, 0.3442], ["Ga", 0.1667, 0.3333, 0.3442], ["Ga", 0.3333, 0.6667, 0.3442], ["Ga", 0.3333, 0.1667, 0.3442], ["Ga", 0.5, 0.5, 0.3442], ["Ga", 0.6667, 0.8333, 0.3442], ["Ga", 0.5, 0.0, 0.3442], ["Ga", 0.6667, 0.3333, 0.3442], ["Ga", 0.8333, 0.6667, 0.3442], ["Ga", 0.8333, 0.1667, 0.3442], ["N", 0.1667, 0.6667, 0.3317], ["N", 0.3333, 1.0, 0.3317], ["N", 0.1667, 0.1667, 0.3317], ["N", 0.3333, 0.5, 0.3317], ["N", 0.5, 0.8333, 0.3317], ["N", 0.5, 0.3333, 0.3317], ["N", 0.6667, 0.6667, 0.3317], ["N", 0.8333, 1.0, 0.3317], ["N", 0.6667, 0.1667, 0.3317], ["N", 0.8333, 0.5, 0.3317], ["N", 0.0, 0.8333, 0.3317], ["N", 1.0, 0.3333, 0.3317], ["H", 0.3333, 1.0, 0.3119], ["H", 0.1667, 0.1667, 0.3119], ["H", 0.3333, 0.5, 0.3119], ["H", 0.5, 0.8333, 0.3119], ["H", 0.6667, 0.6667, 0.3119], ["H", 0.6667, 0.1667, 0.3119], ["H", 0.8333, 0.5, 0.3119], ["H", 0.0, 0.8333, 0.3119], ["H", 1.0, 0.3333, 0.3119], ["Ga", 0.9998, 0.4946, 0.0065], ["Ga", 0.1678, 0.8304, 0.0005], ["Ga", 0.9974, 0.9977, 0.9971], ["Ga", 0.168, 0.3319, 0.9966], ["Ga", 0.3509, 0.6648, 0.002], ["Ga", 0.3289, 0.1632, 0.9973], ["Ga", 0.5008, 0.5162, 0.0031], ["Ga", 0.6529, 0.8182, 0.0026], ["Ga", 0.497, 0.0027, 0.0009], ["Ga", 0.6667, 0.3337, 0.9974], ["Ga", 0.8286, 0.6636, 0.9969], ["Ga", 0.8251, 0.1568, 0.9991], ["N", 0.1731, 0.6613, 0.0117], ["N", 0.3316, 0.0009, 0.0131], ["N", 0.165, 0.1657, 0.0111], ["N", 0.3266, 0.4923, 0.0147], ["N", 0.499, 0.8405, 0.0143], ["N", 0.4993, 0.3391, 0.0096], ["N", 0.6726, 0.6665, 0.015], ["N", 0.8257, 0.9907, 0.0116], ["N", 0.6642, 0.1683, 0.0126], ["N", 0.8333, 0.4986, 0.0117], ["N", 0.9984, 0.8284, 0.0112], ["N", 0.9962, 0.3245, 0.0115], ["Ga", 0.1691, 0.6679, 0.051], ["Ga", 0.3335, 0.0011, 0.0505], ["Ga", 0.1667, 0.1665, 0.0491], ["Ga", 0.3315, 0.4978, 0.0516], ["Ga", 0.5004, 0.8354, 0.0517], ["Ga", 0.4993, 0.3331, 0.0492], ["Ga", 0.6684, 0.6669, 0.0519], ["Ga", 0.8332, 0.9988, 0.0498], ["Ga", 0.6666, 0.1672, 0.0502], ["Ga", 0.8308, 0.5002, 0.0504], ["Ga", 0.9988, 0.8331, 0.0493], ["Ga", 0.0001, 0.3297, 0.0504], ["N", 0.0, 0.5, 0.0631], ["N", 0.1667, 0.8333, 0.0631], ["N", 0.0, 0.0, 0.0631], ["N", 0.1667, 0.3333, 0.0631], ["N", 0.3333, 0.6667, 0.0631], ["N", 0.3333, 0.1667, 0.0631], ["N", 0.5, 0.5, 0.0631], ["N", 0.6667, 0.8333, 0.0631], ["N", 0.5, 0.0, 0.0631], ["N", 0.6667, 0.3333, 0.0631], ["N", 0.8333, 0.6667, 0.0631], ["N", 0.8333, 0.1667, 0.0631], ["Ga", 0.0, 0.5, 0.1012], ["Ga", 0.1667, 0.8333, 0.1012], ["Ga", 0.0, 0.0, 0.1012], ["Ga", 0.1667, 0.3333, 0.1012], ["Ga", 0.3333, 0.6667, 0.1012], ["Ga", 0.3333, 0.1667, 0.1012], ["Ga", 0.5, 0.5, 0.1012], ["Ga", 0.6667, 0.8333, 0.1012], ["Ga", 0.5, 0.0, 0.1012], ["Ga", 0.6667, 0.3333, 0.1012], ["Ga", 0.8333, 0.6667, 0.1012], ["Ga", 0.8333, 0.1667, 0.1012], ["N", 0.1667, 0.6667, 0.1137], ["N", 0.3333, 1.0, 0.1137], ["N", 0.1667, 0.1667, 0.1137], ["N", 0.3333, 0.5, 0.1137], ["N", 0.5, 0.8333, 0.1137], ["N", 0.5, 0.3333, 0.1137], ["N", 0.6667, 0.6667, 0.1137], ["N", 0.8333, 1.0, 0.1137], ["N", 0.6667, 0.1667, 0.1137], ["N", 0.8333, 0.5, 0.1137], ["N", 0.0, 0.8333, 0.1137], ["N", 1.0, 0.3333, 0.1137], ["Ga", 0.1667, 0.6667, 0.1518], ["Ga", 0.3333, 1.0, 0.1518], ["Ga", 0.1667, 0.1667, 0.1518], ["Ga", 0.3333, 0.5, 0.1518], ["Ga", 0.5, 0.8333, 0.1518], ["Ga", 0.5, 0.3333, 0.1518], ["Ga", 0.6667, 0.6667, 0.1518], ["Ga", 0.8333, 1.0, 0.1518], ["Ga", 0.6667, 0.1667, 0.1518], ["Ga", 0.8333, 0.5, 0.1518], ["Ga", 0.0, 0.8333, 0.1518], ["Ga", 1.0, 0.3333, 0.1518], ["N", 0.0, 0.5, 0.1642], ["N", 0.1667, 0.8333, 0.1642], ["N", 0.0, 0.0, 0.1642], ["N", 0.1667, 0.3333, 0.1642], ["N", 0.3333, 0.6667, 0.1642], ["N", 0.3333, 0.1667, 0.1642], ["N", 0.5, 0.5, 0.1642], ["N", 0.6667, 0.8333, 0.1642], ["N", 0.5, 0.0, 0.1642], ["N", 0.6667, 0.3333, 0.1642], ["N", 0.8333, 0.6667, 0.1642], ["N", 0.8333, 0.1667, 0.1642], ["Ga", 0.0, 0.5, 0.2024], ["Ga", 0.1667, 0.8333, 0.2024], ["Ga", 0.0, 0.0, 0.2024], ["Ga", 0.1667, 0.3333, 0.2024], ["Ga", 0.3333, 0.6667, 0.2024], ["Ga", 0.3333, 0.1667, 0.2024], ["Ga", 0.5, 0.5, 0.2024], ["Ga", 0.6667, 0.8333, 0.2024], ["Ga", 0.5, 0.0, 0.2024], ["Ga", 0.6667, 0.3333, 0.2024], ["Ga", 0.8333, 0.6667, 0.2024], ["Ga", 0.8333, 0.1667, 0.2024], ["N", 0.1667, 0.6667, 0.2148], ["N", 0.3333, 1.0, 0.2148], ["N", 0.1667, 0.1667, 0.2148], ["N", 0.3333, 0.5, 0.2148], ["N", 0.5, 0.8333, 0.2148], ["N", 0.5, 0.3333, 0.2148], ["N", 0.6667, 0.6667, 0.2148], ["N", 0.8333, 1.0, 0.2148], ["N", 0.6667, 0.1667, 0.2148], ["N", 0.8333, 0.5, 0.2148], ["N", 0.0, 0.8333, 0.2148], ["N", 1.0, 0.3333, 0.2148], ["H", 0.3333, 1.0, 0.2347], ["H", 0.1667, 0.1667, 0.2347], ["H", 0.3333, 0.5, 0.2347], ["H", 0.5, 0.8333, 0.2347], ["H", 0.6667, 0.6667, 0.2347], ["H", 0.6667, 0.1667, 0.2347], ["H", 0.8333, 0.5, 0.2347], ["H", 0.0, 0.8333, 0.2347], ["H", 1.0, 0.3333, 0.2347], ["O", 0.5194, 0.0318, 0.5813], ["Ba", 0.7244, 0.1148, 0.8396], ["O", 0.8185, 0.1778, 0.6771], ["Ba", 0.8473, 0.4995, 0.6193], ["O", 0.8741, 0.219, 0.7529], ["Al", 0.4303, 0.3257, 0.6087], ["O", 0.5902, 0.4554, 0.8132], ["O", 0.1125, 0.3249, 0.5816], ["O", 0.6669, 0.3123, 0.962], ["O", 0.1635, 0.654, 0.811], ["O", 0.5873, 0.3052, 0.7067], ["O", 0.2985, 0.2955, 0.6311], ["Ba", 0.5057, 0.1657, 0.6594], ["O", 0.0194, 0.076, 0.7164], ["O", 0.989, 0.0236, 0.5834], ["O", 0.3765, 0.1911, 0.7484], ["Ba", 0.5309, 0.6333, 0.8019], ["Ba", 0.0786, 0.7715, 0.6861], ["O", 0.6685, 0.1459, 0.9179], ["O", 0.1383, 0.6775, 0.6432], ["O", 0.4947, 0.0044, 0.9636], ["Ba", 0.3746, 0.6418, 0.7093], ["O", 0.4215, 0.8739, 0.6696], ["O", 0.1511, 0.4502, 0.8484], ["O", 0.583, 0.8559, 0.7312], ["Ba", 0.3598, 0.7015, 0.8679], ["O", 0.8346, 0.4478, 0.7686], ["O", 0.3788, 0.3979, 0.7116], ["Al", 0.9315, 0.8759, 0.8036], ["O", 0.325, 0.17, 0.8436], ["O", 0.0505, 0.4275, 0.9028], ["O", 0.2083, 0.8625, 0.5812], ["O", 0.3301, 0.9667, 0.6272], ["Ba", 0.1681, 0.228, 0.6785], ["Al", 0.3109, 0.8084, 0.6402], ["Ba", 0.0409, 0.8794, 0.6167], ["O", 0.7924, 0.1369, 0.9642], ["O", 0.1963, 0.824, 0.966], ["Ba", 0.7978, 0.4102, 0.9088], ["O", 0.3089, 0.1179, 0.6942], ["Al", 0.6844, 0.1707, 0.5933], ["Ba", 0.8021, 0.856, 0.8624], ["O", 0.1095, 0.9946, 0.795], ["O", 0.9404, 0.7825, 0.8312], ["O", 0.4602, 0.9509, 0.8525], ["Ba", 0.1123, 0.1917, 0.828], ["Ba", 0.7087, 0.5525, 0.7486], ["O", 0.9746, 0.3594, 0.8027], ["Ba", 0.628, 0.8439, 0.9341], ["Ba", 0.8506, 0.5222, 0.822], ["Ba", 0.4584, 0.4258, 0.8602], ["O", 0.967, 0.1855, 0.6287], ["O", 0.5006, 0.6707, 0.9777], ["Ba", 0.1181, 0.9668, 0.7449], ["Ba", 0.7451, 0.9758, 0.7693], ["O", 0.2633, 0.4529, 0.7976], ["O", 0.559, 0.3804, 0.9001], ["Al", 0.1438, 0.487, 0.8146], ["O", 0.7107, 0.1926, 0.6265], ["O", 0.2323, 0.8224, 0.7285], ["O", 0.7817, 0.638, 0.963], ["O", 0.6791, 0.1706, 0.7938], ["Al", 0.8372, 0.2973, 0.7792], ["O", 0.5819, 0.3906, 0.6286], ["O", 0.5511, 0.6855, 0.8476], ["O", 0.8536, 0.9747, 0.8153], ["O", 0.8189, 0.144, 0.5805], ["Ba", 0.6486, 0.6937, 0.612], ["O", 0.3655, 0.1675, 0.5861], ["Al", 0.414, 0.2593, 0.7164], ["Ba", 0.6518, 0.5379, 0.6768], ["O", 0.5114, 0.7208, 0.5716], ["Al", 0.6549, 0.1551, 0.9511], ["Al", 0.3261, 0.9806, 0.9508], ["O", 0.4182, 0.7451, 0.6272], ["Ba", 0.9867, 0.8234, 0.9349], ["O", 0.4595, 0.4569, 0.5855], ["Al", 0.3575, 0.0048, 0.5942], ["Ba", 0.4687, 0.0093, 0.7227], ["Ba", 0.2159, 0.8958, 0.83], ["Al", 0.8035, 0.1277, 0.6446], ["O", 0.8688, 0.6204, 0.7112], ["O", 0.836, 0.7818, 0.7757], ["O", 0.5483, 0.6929, 0.671], ["Ba", 0.9743, 0.1649, 0.9254], ["O", 0.7036, 0.9431, 0.6446], ["Ba", 0.2223, 0.5864, 0.9363], ["O", 0.9882, 0.0019, 0.9626], ["Ba", 0.2379, 0.4786, 0.6203], ["Ba", 0.4617, 0.2147, 0.7969], ["Ba", 0.8623, 0.3579, 0.713], ["Al", 0.534, 0.8204, 0.654], ["Ba", 0.4896, 0.428, 0.9413], ["O", 0.7132, 0.3285, 0.5802], ["O", 0.8524, 0.7014, 0.6457], ["Ba", 0.1031, 0.6284, 0.7601], ["O", 0.8555, 0.3727, 0.8619], ["O", 0.1273, 0.4796, 0.7256], ["Ba", 0.1459, 0.3027, 0.7509], ["O", 0.9593, 0.1807, 0.8689], ["O", 0.8455, 0.6785, 0.5846], ["O", 0.1923, 0.3777, 0.9626], ["O", 0.841, 0.898, 0.9101], ["Al", 0.0064, 0.3597, 0.8705], ["Ba", 0.7826, 0.9432, 0.6972], ["Ba", 0.4473, 0.1065, 0.8866], ["O", 0.3362, 0.138, 0.9622], ["O", 0.4326, 0.6355, 0.9133], ["O", 0.2838, 0.9365, 0.9186], ["Al", 0.9782, 0.1673, 0.5953]]}, "definitions": "The barrier for holes is the channel's valence edge less the insulator's, and that for electrons is the insulator's conduction edge less the channel's. By our own rule, the glass's valence edge passes over one filled level for every 20 anions, which in oxides usually puts it 0.2 to 0.7 eV under the highest, and with nitrogen can put it further. Its conduction edge passes over up to as many empty levels that are spread over fewer than ten atoms.", "run_times": ["r²SCAN and HSE06 on the channel's crystal (4 atoms): 11 s on 16 vCPUs (Intel Xeon).", "melt, quench and vibrations of the glass with PET-MAD, 6 runs (99 atoms): 1,815 to 1,906 s each on 4 vCPUs (AMD EPYC).", "r²SCAN relaxation of the glass in the DFT code, 6 runs (99 atoms): 139 to 745 s each on 16 vCPUs (AMD EPYC, Intel Xeon).", "levels of the glass in the DFT code, once with HSE06 and twice with dielectric-dependent PBE0, 6 runs (99 atoms): 243 to 497 s each on 16 vCPUs (AMD EPYC, Intel Xeon).", "melt and quench of the insulator on the channel with PET-MAD, 10 runs (278 atoms): 665 to 1,303 s each on 16 vCPUs (AMD EPYC, Intel Xeon).", "r²SCAN relaxation of the stack in the DFT code, 10 runs (368 atoms): 548 to 1,265 s each on 16 vCPUs (AMD EPYC, Intel Xeon)."]}